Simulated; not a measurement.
{"formula": "TiTc4Al", "space_group": "Cmmm", "property": "Bader charges", "method": {"name": "r²SCAN, with Bader's analysis of the density", "program": "our DFT code", "known_error": "In our tests on over 100 crystals, our DFT code's and VASP's mean charges of an element differed by 0.01 e in the median, and by about 0.3 e at most, in perchlorates, where our DFT code's match a calculation with all the electrons."}, "notes": ["A Bader charge is not an oxidation state: in a salt it's usually smaller, and in an alloy it also counts how the atoms share the space.", "Our own script averages the atoms' charges, and gives any maximum of the density on a bond between two like atoms of a non-metal or metalloid to those atoms.", "Electrons between the atoms, as in an electride, count as an atom's unless the density has a maximum there."], "structure": {"cell": {"a": 4.245, "b": 9.496, "c": 4.246}, "sites": [["Ti", "2a", 0, 0, 0], ["Tc", "4i", 0, 0.33, 0], ["Tc", "4j", 0, 0.1702, 0.5], ["Al", "2c", 0.5, 0, 0.5]], "relaxed_in": "r²SCAN", "starting_structure": "a calculated one from the Alexandria database"}, "values": {"mean_charges_e": {"Ti": 1.34, "Tc": -0.73, "Al": 1.59}, "mean_basin_volumes_Å3": {"Ti": 9.2, "Tc": 17.4, "Al": 6.9}}, "ground_state": {"method": "r²SCAN", "program": "our DFT code", "energy_above_hull_meV_per_atom": 0, "magnetic_order": "none"}, "run_times": {"this_property": ["Our DFT code, r²SCAN single point with Bader charges (6 atoms, 1,120 k-points): 12 s on 4 vCPUs (AMD EPYC)."]}}